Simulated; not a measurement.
{"formula": "Ba5SnTe6", "space_group": "C2/m", "property": "point defect", "of": {"defect": "interstitial H"}, "method": {"name": "HSE06 supercell at one k-point, with the atoms held where r²SCAN+rVV10 left them after a search in PBEsol, and corrected for its size", "program": "VASP 6.6.1, with our DFT code for the band gap and the permittivities, and pydefect 0.10.1 for the correction", "known_error": "Hydrogen's levels were 0.09 eV from measured ones on average in eight semiconductors."}, "notes": ["Charges from +1 to −1 were calculated, in a supercell of 48 atoms whose images lie 12.9 Å apart. There, at one mean-value k-point, away from Γ, VASP relaxed twelve defect structures with PBEsol, and then, with r²SCAN+rVV10, the best at each charge that the defect held. A relaxation stops, often at its first step in the second functional, once it is predicted to gain under 4 meV more in the first or 8 meV in the second, and that gain is counted. One that runs out of steps may have up to 50 meV left. The size correction (after Kumagai and Oba) uses a static permittivity of 24 to 33 by axis.", "Only its likeliest places were calculated, so a lower one may have been missed. Only the nearest neighbours are listed, so longer bonds may be left out.", "The remaining notes are on the crystal's structure and ground state.", "The gap in r²SCAN+rVV10 is typically 20 to 30% too narrow, by our tests.", "With spin–orbit coupling a gap in r²SCAN+rVV10 is usually too narrow, so it needn't be nearer the real one than the gap without."], "values": {"host_band_gap_eV": 2.3, "stable_charges": [1, -1], "transition_levels": [{"charges": "+1/-1", "above_valence_band_eV": 1.17, "below_conduction_band_eV": 1.12}]}, "structure": {"cell": {"a": 8.472, "b": 14.67, "c": 8.472, "beta": 109.51}, "sites": [["Ba", "2a", 0, 0, 0], ["Ba", "4g", 0, 0.3315, 0], ["Ba", "4h", 0, 0.1661, 0.5], ["Sn", "2d", 0, 0.5, 0.5], ["Te", "4i", 0.2618, 0, 0.7429], ["Te", "8j", 0.2403, 0.34, 0.7414]], "relaxed_in": "r²SCAN+rVV10", "starting_structure": "a calculated one from the Alexandria database"}, "ground_state": {"method": "r²SCAN+rVV10", "program": "our DFT code", "energy_above_hull_meV_per_atom": 37, "magnetic_order": "none"}, "notes_on_the_results": {"notes": ["VASP then ran HSE06 on four of the defect's structures and on the perfect cell, with the atoms held. Those are the states that were stable in r²SCAN or might become so, and the hybrid hasn't tested any other charge. The valence-band top is the perfect cell's highest level, moved by r²SCAN's step from its k-point to the true top, and the gap of 2.3 eV is HSE06's by our DFT code. These values leave out spin–orbit coupling, which narrows the ground state's gap by 0.13 eV.", "As the Fermi level rises through the gap, the defect's charge goes from +1 to −1. (+1/−1) lies 1.17 eV above the valence-band top and 1.12 eV below the conduction-band bottom. It takes more than one electron at once (negative U), and there the charge 0 lies 0.56 eV higher.", "Counting from the valence-band top, the study from r²SCAN+rVV10's energies, in the same gap, has (+1/−1) at 1.12 eV.", "At a charge of +1, it has 1 Te at 1.73 Å. At a charge of −1, it has 4 Ba at 2.71 to 2.75 Å and 3 Te at 3.30 Å."]}, "run_times": {"this_property": ["Our DFT code, r²SCAN single point, 2 runs (12 atoms): 12 s (3×3×3 k-mesh) and 26 s (84 k-points) on 4 vCPUs (AMD EPYC).", "Our DFT code, r²SCAN single point with band energies, 2 runs (12 atoms, 3×3×3 k-mesh): 12 s (bands at 37 k-points) and 16 s (bands at 52 k-points) on 16 vCPUs (AMD EPYC).", "Our DFT code, r²SCAN single point with band energies (12 atoms, 3×3×3 k-mesh, bands at 10 k-points): 16 s on 4 vCPUs (AMD EPYC).", "Our DFT code, HSE06 single point with band energies, 2 runs (12 atoms, 3×3×3 k-mesh): 2.9 min (bands at 1 k-point) and 3.9 min (bands at 4 k-points) on 16 vCPUs (AMD EPYC).", "Our DFT code, r²SCAN single point with band energies (12 atoms, 36 k-points, bands at 4 k-points): 23 s on 4 vCPUs (AMD EPYC).", "Our DFT code, r²SCAN DFPT Γ-point phonons, permittivity and Born charges with their ground state (12 atoms, 32 k-points, further k-points of its own for the field's response): 67 s on 16 vCPUs (AMD EPYC).", "Our DFT code, r²SCAN DFPT Γ-point phonons with their ground state (12 atoms, 5×5×5 k-mesh): 1.8 min on 16 vCPUs (AMD EPYC).", "pydefect, finite-size charge corrections, 20 runs: 2 to 3 s each on 4 vCPUs, summing to 41 s.", "Its runs, timed or not, include those on the perfect crystal, and the semilocal search for the defect's structures."]}}